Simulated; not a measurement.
{"series": "On bare bixbyite Y₂O₃(111), one Y atom takes 3 of an anionic ligand", "what_changes": "the ligand", "about": "These values are gathered from the members' own records, and the series may have further members that aren't given here. A pair of members is compared in the methods that have both. The methods disagree on it if two put it in opposite orders, each by more than any stated margin, and it's otherwise too close to tell if one is within that margin. Signs are counted likewise. A percentage is null where the mean size is within the margin. Agreement between methods doesn't show that they're right.", "quantities": [{"quantity": "the energy to take up the last ligand from its acid, in eV", "methods_and_checks": ["A model of a step in thermal atomic layer etching. Materials and reagents are varied systematically, so this pair needn't be a known or workable etch. Each value is the energy of its equation's right side less the left, so a large positive one is a very unfavourable step. What isn't in square brackets is a gas. Each gas is the one written molecule, though some would condense or form dimers, as those of Al and Ga do strongly. Plane-wave PAW DFT, with no zero-point terms. Learned potentials proposed the structures, r²SCAN+rVV10 converged them, and any other method is a single point on those. RPBE has no dispersion term, so can put a state that dispersion binds, as it does a large adsorbed molecule, far too high. This sort missed our check against whether acetylacetone etches oxide powders continuously, a little or not at all, which tests only an order. Over 9 cases, the energy of an atom's whole removal from one flat face in r²SCAN+rVV10 put 7 of 20 like pairs (35%) in the measured order, where the mark was 75% and chance gives 50%. So these energies alone don't tell which oxides an acid etches. No other acid was tested. Split afterwards, 4 of 6 pairs of one valence were right, but only 3 of the other 14. The likely reason is that these energies lack the entropy of the gas that is used up, and so favour a metal that takes more ligands. With two or more ligands on the atom, one search alone can miss a far lower form. "], "members": [{"member": "CF₃COO", "note": "[Y with 2 CF₃COO, 2 H] + CF₃COOH → [Y with 3 CF₃COO, 3 H]. With 2 CF₃COO, 1 of the surface's own O has changed site. That state's energy includes this, on which the methods can differ much. With 3 CF₃COO, 2 of the surface's own O have changed site. That state's energy includes this, on which the methods can differ much. By a learned potential, the surface with 3 CF₃COO on its Y atom and 3 H on its O atoms is metastable by about 0.9 eV.", "r²SCAN+rVV10": -2.45, "HSE06-D3(BJ)": -2.22, "rev-vdW-DF2": -2.09, "RPBE": -1.13, "ωB97M-V": -2.41}, {"member": "CH₃COO", "note": "No reliable value was found."}, {"member": "HCOO", "note": "[Y with 2 HCOO, 2 H] + HCOOH → [Y with 3 HCOO, 3 H]. With 2 HCOO, 1 of the surface's own O has changed site. That state's energy includes this, on which the methods can differ much. With 3 HCOO, 2 of the surface's own O have changed site. That state's energy includes this, on which the methods can differ much. By a learned potential, the surface with 2 HCOO on its Y atom and 2 H on its O atoms is metastable by about 0.8 eV.", "r²SCAN+rVV10": -2.46, "HSE06-D3(BJ)": -2.31, "rev-vdW-DF2": -2.16, "RPBE": -1.37, "ωB97M-V": -2.49}, {"member": "Me₂amd", "note": "One of its states wasn't found as a sound minimum, though it may have one."}, {"member": "OCH₃", "note": "[Y with 2 OCH₃, 2 H] + CH₃OH → [Y with 3 OCH₃, 3 H]. With 2 OCH₃, 2 of the surface's own O have changed site. That state's energy includes this, on which the methods can differ much. With 3 OCH₃, 3 of the surface's own O have changed site. That state's energy includes this, on which the methods can differ much.", "r²SCAN+rVV10": -1.99, "HSE06-D3(BJ)": -1.97, "rev-vdW-DF2": -1.7, "RPBE": -0.81, "ωB97M-V": -2.04}, {"member": "SCH₃", "note": "[Y with 2 SCH₃, 2 H] + CH₃SH → [Y with 3 SCH₃, 3 H]. With 2 SCH₃, 2 of the surface's own O have changed site. That state's energy includes this, on which the methods can differ much. With 3 SCH₃, 3 of the surface's own O have changed site. That state's energy includes this, on which the methods can differ much. By a learned potential, the surface with 2 SCH₃ on its Y atom and 2 H on its O atoms is metastable by about 1.1 eV.", "r²SCAN+rVV10": -1.88, "HSE06-D3(BJ)": -2.04, "rev-vdW-DF2": -1.56, "RPBE": -0.58, "ωB97M-V": -1.94}, {"member": "acac", "note": "No reliable value was found."}, {"member": "acnac", "note": "One of its states wasn't found as a sound minimum, though it may have one."}, {"member": "dmae", "note": "[Y with 2 dmae, 2 H] + Hdmae → [Y with 3 dmae, 3 H]. With 2 dmae, 2 of the surface's own O have changed site. That state's energy includes this, on which the methods can differ much. With 3 dmae, 3 of the surface's own O have changed site. That state's energy includes this, on which the methods can differ much. dmae is 2-dimethylaminoethoxide. By a learned potential, the surface with 2 dmae on its Y atom and 2 H on its O atoms is metastable by about 1.0 eV.", "r²SCAN+rVV10": -2.01, "HSE06-D3(BJ)": -1.94, "rev-vdW-DF2": -1.69, "RPBE": -0.2, "ωB97M-V": -2.14}, {"member": "hfac", "note": "[Y with 2 hfac, 2 H] + Hhfac → [Y with 3 hfac, 3 H]. With 3 hfac, 1 of the surface's own O has changed site. That state's energy includes this, on which the methods can differ much. With 3 hfac, a ligand is mainly bonded to a neighbouring Y atom. hfac is hexafluoroacetylacetonate. By a learned potential, the surface with 3 hfac on its Y atom and 3 H on its O atoms is metastable by about 1.6 eV.", "r²SCAN+rVV10": -2.69, "HSE06-D3(BJ)": -2.29, "rev-vdW-DF2": -2.21, "RPBE": -0.49, "ωB97M-V": -2.74}, {"member": "tfac", "note": "[Y with 2 tfac, 2 H] + Htfac → [Y with 3 tfac, 3 H]. With 2 tfac, 2 of the surface's own O have changed site. That state's energy includes this, on which the methods can differ much. With 3 tfac, 1 of the surface's own O has changed site. That state's energy includes this, on which the methods can differ much. tfac is trifluoroacetylacetonate. By a learned potential, the surface with 3 tfac on its Y atom and 3 H on its O atoms is metastable by about 1.4 eV.", "r²SCAN+rVV10": -2.26, "HSE06-D3(BJ)": -2.31, "rev-vdW-DF2": -1.88, "RPBE": -0.56, "ωB97M-V": -2.36}], "agreement": {"margin": 0.03, "all methods but RPBE": {"on_each_member's_sign": {"agree": 7, "disagree": 0}, "on_each_pair's_order": {"agree": 13, "disagree": 3, "too_close_to_tell": 5}}, "all methods": {"on_each_member's_sign": {"agree": 7, "disagree": 0}, "on_each_pair's_order": {"agree": 8, "disagree": 10, "too_close_to_tell": 3}}, "HSE06-D3(BJ) against r²SCAN+rVV10": {"on_each_member's_sign": {"agree": 7, "disagree": 0}, "on_each_pair's_order": {"agree": 13, "disagree": 3, "too_close_to_tell": 5}, "mean_difference": 0.0943, "mean_absolute_difference_as_percent_of_the_mean_size": 6.9, "mean_absolute_difference_in_changes_between_members_as_percent_of_their_mean_size": 62.2}, "rev-vdW-DF2 against r²SCAN+rVV10": {"on_each_member's_sign": {"agree": 7, "disagree": 0}, "on_each_pair's_order": {"agree": 19, "disagree": 0, "too_close_to_tell": 2}, "mean_difference": 0.35, "mean_absolute_difference_as_percent_of_the_mean_size": 15.6, "mean_absolute_difference_in_changes_between_members_as_percent_of_their_mean_size": 20.2}, "ωB97M-V against r²SCAN+rVV10": {"on_each_member's_sign": {"agree": 7, "disagree": 0}, "on_each_pair's_order": {"agree": 19, "disagree": 0, "too_close_to_tell": 2}, "mean_difference": -0.0543, "mean_absolute_difference_as_percent_of_the_mean_size": 2.9, "mean_absolute_difference_in_changes_between_members_as_percent_of_their_mean_size": 17.3}, "RPBE against r²SCAN+rVV10": {"on_each_member's_sign": {"agree": 7, "disagree": 0}, "on_each_pair's_order": {"agree": 11, "disagree": 7, "too_close_to_tell": 3}, "mean_difference": 1.51, "mean_absolute_difference_as_percent_of_the_mean_size": 67.3, "mean_absolute_difference_in_changes_between_members_as_percent_of_their_mean_size": 131.0}}}, {"quantity": "the energy for the atom to leave with its ligands, in eV", "methods_and_checks": ["A model of a step in thermal atomic layer etching. Materials and reagents are varied systematically, so this pair needn't be a known or workable etch. Each value is the energy of its equation's right side less the left, so a large positive one is a very unfavourable step. What isn't in square brackets is a gas. Each gas is the one written molecule, though some would condense or form dimers, as those of Al and Ga do strongly. Plane-wave PAW DFT, with no zero-point terms. Learned potentials proposed the structures, r²SCAN+rVV10 converged them, and any other method is a single point on those. RPBE has no dispersion term, so can put a state that dispersion binds, as it does a large adsorbed molecule, far too high. This sort missed our check against whether acetylacetone etches oxide powders continuously, a little or not at all, which tests only an order. Over 9 cases, the energy of an atom's whole removal from one flat face in r²SCAN+rVV10 put 7 of 20 like pairs (35%) in the measured order, where the mark was 75% and chance gives 50%. So these energies alone don't tell which oxides an acid etches. No other acid was tested. Split afterwards, 4 of 6 pairs of one valence were right, but only 3 of the other 14. The likely reason is that these energies lack the entropy of the gas that is used up, and so favour a metal that takes more ligands. With two or more ligands on the atom, one search alone can miss a far lower form. "], "members": [{"member": "CF₃COO", "note": "[Y with 3 CF₃COO, 3 H] → [vacancy, 3 H] + Y(CF₃COO)₃. With 3 CF₃COO, 2 of the surface's own O have changed site. That state's energy includes this, on which the methods can differ much. By a learned potential, the surface with 3 CF₃COO on its Y atom and 3 H on its O atoms is metastable by about 0.9 eV.", "r²SCAN+rVV10": 7.36, "HSE06-D3(BJ)": 7.07, "rev-vdW-DF2": 6.47, "RPBE": 3.57, "ωB97M-V": 7.62}, {"member": "CH₃COO", "note": "[Y with 3 CH₃COO, 3 H] → [vacancy, 3 H] + Y(CH₃COO)₃. With 3 CH₃COO, 2 of the surface's own O have changed site. That state's energy includes this, on which the methods can differ much. By a learned potential, the surface with 3 CH₃COO on its Y atom and 3 H on its O atoms is metastable by about 0.2 eV.", "r²SCAN+rVV10": 7.03, "HSE06-D3(BJ)": 6.99, "rev-vdW-DF2": 6.3, "RPBE": 3.65, "ωB97M-V": 7.39}, {"member": "HCOO", "note": "[Y with 3 HCOO, 3 H] → [vacancy, 3 H] + Y(HCOO)₃. With 3 HCOO, 2 of the surface's own O have changed site. That state's energy includes this, on which the methods can differ much.", "r²SCAN+rVV10": 6.9, "HSE06-D3(BJ)": 6.83, "rev-vdW-DF2": 6.18, "RPBE": 3.94, "ωB97M-V": 7.19}, {"member": "Me₂amd", "note": "One of its states wasn't found as a sound minimum, though it may have one."}, {"member": "OCH₃", "note": "[Y with 3 OCH₃, 3 H] → [vacancy, 3 H] + Y(OCH₃)₃. With 3 OCH₃, 3 of the surface's own O have changed site. That state's energy includes this, on which the methods can differ much.", "r²SCAN+rVV10": 7.55, "HSE06-D3(BJ)": 7.45, "rev-vdW-DF2": 6.77, "RPBE": 4.33, "ωB97M-V": 7.81}, {"member": "SCH₃", "note": "[Y with 3 SCH₃, 3 H] → [vacancy, 3 H] + Y(SCH₃)₃. With 3 SCH₃, 3 of the surface's own O have changed site. That state's energy includes this, on which the methods can differ much. By a learned potential, the surface with 3 SCH₃ on its Y atom and 3 H on its O atoms is metastable by about 0.8 eV.", "r²SCAN+rVV10": 7.86, "HSE06-D3(BJ)": 8.22, "rev-vdW-DF2": 7.1, "RPBE": 4.47, "ωB97M-V": 8.21}, {"member": "acac", "note": "No reliable value was found."}, {"member": "acnac", "note": "One of its states wasn't found as a sound minimum, though it may have one."}, {"member": "dmae", "note": "[Y with 3 dmae, 3 H] → [vacancy, 3 H] + Y(dmae)₃. With 3 dmae, 3 of the surface's own O have changed site. That state's energy includes this, on which the methods can differ much. By a learned potential, the surface with 3 dmae on its Y atom and 3 H on its O atoms is metastable by about 0.9 eV.", "r²SCAN+rVV10": 6.82, "HSE06-D3(BJ)": 6.97, "rev-vdW-DF2": 6.02, "RPBE": 2.73, "ωB97M-V": 7.25}, {"member": "hfac", "note": "[Y with 3 hfac, 3 H] → [vacancy, 3 H] + Y(hfac)₃. With 3 hfac, 1 of the surface's own O has changed site. That state's energy includes this, on which the methods can differ much. With 3 hfac, a ligand is mainly bonded to a neighbouring Y atom. By a learned potential, the surface with 3 hfac on its Y atom and 3 H on its O atoms is metastable by about 1.6 eV.", "r²SCAN+rVV10": 6.6, "HSE06-D3(BJ)": 6.14, "rev-vdW-DF2": 5.44, "RPBE": 1.14, "ωB97M-V": 6.8}, {"member": "tfac", "note": "[Y with 3 tfac, 3 H] → [vacancy, 3 H] + Y(tfac)₃. With 3 tfac, 1 of the surface's own O has changed site. That state's energy includes this, on which the methods can differ much. By a learned potential, the surface with 3 tfac on its Y atom and 3 H on its O atoms is metastable by about 1.4 eV.", "r²SCAN+rVV10": 6.47, "HSE06-D3(BJ)": 6.29, "rev-vdW-DF2": 5.45, "RPBE": 1.34, "ωB97M-V": 6.78}], "agreement": {"margin": 0.03, "all methods but RPBE": {"on_each_member's_sign": {"agree": 8, "disagree": 0}, "on_each_pair's_order": {"agree": 25, "disagree": 2, "too_close_to_tell": 1}}, "all methods": {"on_each_member's_sign": {"agree": 8, "disagree": 0}, "on_each_pair's_order": {"agree": 22, "disagree": 5, "too_close_to_tell": 1}}, "HSE06-D3(BJ) against r²SCAN+rVV10": {"on_each_member's_sign": {"agree": 8, "disagree": 0}, "on_each_pair's_order": {"agree": 25, "disagree": 2, "too_close_to_tell": 1}, "mean_difference": -0.0787, "mean_absolute_difference_as_percent_of_the_mean_size": 2.9, "mean_absolute_difference_in_changes_between_members_as_percent_of_their_mean_size": 51.7}, "rev-vdW-DF2 against r²SCAN+rVV10": {"on_each_member's_sign": {"agree": 8, "disagree": 0}, "on_each_pair's_order": {"agree": 27, "disagree": 0, "too_close_to_tell": 1}, "mean_difference": -0.858, "mean_absolute_difference_as_percent_of_the_mean_size": 12.1, "mean_absolute_difference_in_changes_between_members_as_percent_of_their_mean_size": 30.4}, "ωB97M-V against r²SCAN+rVV10": {"on_each_member's_sign": {"agree": 8, "disagree": 0}, "on_each_pair's_order": {"agree": 26, "disagree": 1, "too_close_to_tell": 1}, "mean_difference": 0.307, "mean_absolute_difference_as_percent_of_the_mean_size": 4.3, "mean_absolute_difference_in_changes_between_members_as_percent_of_their_mean_size": 14.8}, "RPBE against r²SCAN+rVV10": {"on_each_member's_sign": {"agree": 8, "disagree": 0}, "on_each_pair's_order": {"agree": 24, "disagree": 4}, "mean_difference": -3.93, "mean_absolute_difference_as_percent_of_the_mean_size": 55.5, "mean_absolute_difference_in_changes_between_members_as_percent_of_their_mean_size": 182.3}}}, {"quantity": "the energy of the whole removal from this site, in eV", "methods_and_checks": ["A model of a step in thermal atomic layer etching. Materials and reagents are varied systematically, so this pair needn't be a known or workable etch. Each value is the energy of its equation's right side less the left, so a large positive one is a very unfavourable step. What isn't in square brackets is a gas. Each gas is the one written molecule, though some would condense or form dimers, as those of Al and Ga do strongly. Plane-wave PAW DFT, with no zero-point terms. Learned potentials proposed the structures, r²SCAN+rVV10 converged them, and any other method is a single point on those. RPBE has no dispersion term, so can put a state that dispersion binds, as it does a large adsorbed molecule, far too high. This sort missed our check against whether acetylacetone etches oxide powders continuously, a little or not at all, which tests only an order. Over 9 cases, the energy of an atom's whole removal from one flat face in r²SCAN+rVV10 put 7 of 20 like pairs (35%) in the measured order, where the mark was 75% and chance gives 50%. So these energies alone don't tell which oxides an acid etches. No other acid was tested. Split afterwards, 4 of 6 pairs of one valence were right, but only 3 of the other 14. The likely reason is that these energies lack the entropy of the gas that is used up, and so favour a metal that takes more ligands. With two or more ligands on the atom, one search alone can miss a far lower form. "], "members": [{"member": "CF₃COO", "note": "[surface] + 3 CF₃COOH → [vacancy, 3 H] + Y(CF₃COO)₃.", "r²SCAN+rVV10": -0.98, "HSE06-D3(BJ)": -0.8, "rev-vdW-DF2": -0.85, "RPBE": -1.08, "ωB97M-V": -0.89}, {"member": "CH₃COO", "note": "[surface] + 3 CH₃COOH → [vacancy, 3 H] + Y(CH₃COO)₃.", "r²SCAN+rVV10": -1.03, "HSE06-D3(BJ)": -0.86, "rev-vdW-DF2": -0.9, "RPBE": -1.1, "ωB97M-V": -0.95}, {"member": "HCOO", "note": "[surface] + 3 HCOOH → [vacancy, 3 H] + Y(HCOO)₃.", "r²SCAN+rVV10": -0.9, "HSE06-D3(BJ)": -0.71, "rev-vdW-DF2": -0.76, "RPBE": -0.99, "ωB97M-V": -0.83}, {"member": "Me₂amd", "note": "[surface] + 3 H(Me₂amd) → [vacancy, 3 H] + Y(Me₂amd)₃.", "r²SCAN+rVV10": 0.78, "HSE06-D3(BJ)": 0.79, "rev-vdW-DF2": 0.79, "RPBE": 0.78, "ωB97M-V": 0.82}, {"member": "OCH₃", "note": "[surface] + 3 CH₃OH → [vacancy, 3 H] + Y(OCH₃)₃.", "r²SCAN+rVV10": 1.5, "HSE06-D3(BJ)": 1.57, "rev-vdW-DF2": 1.36, "RPBE": 0.94, "ωB97M-V": 1.59}, {"member": "SCH₃", "note": "[surface] + 3 CH₃SH → [vacancy, 3 H] + Y(SCH₃)₃.", "r²SCAN+rVV10": 2.42, "HSE06-D3(BJ)": 2.37, "rev-vdW-DF2": 2.44, "RPBE": 2.01, "ωB97M-V": 2.67}, {"member": "acac", "note": "[surface] + 3 Hacac → [vacancy, 3 H] + Y(acac)₃.", "r²SCAN+rVV10": -1.65, "HSE06-D3(BJ)": -1.53, "rev-vdW-DF2": -1.46, "RPBE": -1.55, "ωB97M-V": -1.77}, {"member": "acnac", "note": "[surface] + 3 Hacnac → [vacancy, 3 H] + Y(acnac)₃.", "r²SCAN+rVV10": -0.62, "HSE06-D3(BJ)": -0.51, "rev-vdW-DF2": -0.46, "RPBE": -0.48, "ωB97M-V": -0.65}, {"member": "dmae", "note": "[surface] + 3 Hdmae → [vacancy, 3 H] + Y(dmae)₃.", "r²SCAN+rVV10": -0.36, "HSE06-D3(BJ)": -0.12, "rev-vdW-DF2": -0.3, "RPBE": 0.29, "ωB97M-V": -0.28}, {"member": "hfac", "note": "[surface] + 3 Hhfac → [vacancy, 3 H] + Y(hfac)₃.", "r²SCAN+rVV10": -2.11, "HSE06-D3(BJ)": -1.96, "rev-vdW-DF2": -1.9, "RPBE": -1.95, "ωB97M-V": -2.15}, {"member": "tfac", "note": "[surface] + 3 Htfac → [vacancy, 3 H] + Y(tfac)₃.", "r²SCAN+rVV10": -1.83, "HSE06-D3(BJ)": -1.72, "rev-vdW-DF2": -1.63, "RPBE": -1.69, "ωB97M-V": -1.97}], "agreement": {"margin": 0.03, "all methods but RPBE": {"on_each_member's_sign": {"agree": 11, "disagree": 0}, "on_each_pair's_order": {"agree": 55, "disagree": 0}}, "all methods": {"on_each_member's_sign": {"agree": 10, "disagree": 1}, "on_each_pair's_order": {"agree": 54, "disagree": 0, "too_close_to_tell": 1}}, "HSE06-D3(BJ) against r²SCAN+rVV10": {"on_each_member's_sign": {"agree": 11, "disagree": 0}, "on_each_pair's_order": {"agree": 55, "disagree": 0}, "mean_difference": 0.118, "mean_absolute_difference_as_percent_of_the_mean_size": 9.9, "mean_absolute_difference_in_changes_between_members_as_percent_of_their_mean_size": 5.9}, "rev-vdW-DF2 against r²SCAN+rVV10": {"on_each_member's_sign": {"agree": 11, "disagree": 0}, "on_each_pair's_order": {"agree": 55, "disagree": 0}, "mean_difference": 0.101, "mean_absolute_difference_as_percent_of_the_mean_size": 9.8, "mean_absolute_difference_in_changes_between_members_as_percent_of_their_mean_size": 7.2}, "ωB97M-V against r²SCAN+rVV10": {"on_each_member's_sign": {"agree": 11, "disagree": 0}, "on_each_pair's_order": {"agree": 55, "disagree": 0}, "mean_difference": 0.0336, "mean_absolute_difference_as_percent_of_the_mean_size": 7.3, "mean_absolute_difference_in_changes_between_members_as_percent_of_their_mean_size": 7.7}, "RPBE against r²SCAN+rVV10": {"on_each_member's_sign": {"agree": 10, "disagree": 1}, "on_each_pair's_order": {"agree": 54, "disagree": 0, "too_close_to_tell": 1}, "mean_difference": -0.00364, "mean_absolute_difference_as_percent_of_the_mean_size": 17.1, "mean_absolute_difference_in_changes_between_members_as_percent_of_their_mean_size": 21.5}}}, {"quantity": "the energy of the whole removal from the bulk crystal, in eV", "methods_and_checks": ["A model of a step in thermal atomic layer etching. Materials and reagents are varied systematically, so this pair needn't be a known or workable etch. Each value is the energy of its equation's right side less the left, so a large positive one is a very unfavourable step. What isn't in square brackets is a gas. Each gas is the one written molecule, though some would condense or form dimers, as those of Al and Ga do strongly. Plane-wave PAW DFT, with no zero-point terms. Learned potentials proposed the structures, r²SCAN+rVV10 converged them, and any other method is a single point on those. RPBE has no dispersion term, so can put a state that dispersion binds, as it does a large adsorbed molecule, far too high. This sort missed our check against whether acetylacetone etches oxide powders continuously, a little or not at all, which tests only an order. Over 9 cases, the energy of an atom's whole removal from one flat face in r²SCAN+rVV10 put 7 of 20 like pairs (35%) in the measured order, where the mark was 75% and chance gives 50%. So these energies alone don't tell which oxides an acid etches. No other acid was tested. Split afterwards, 4 of 6 pairs of one valence were right, but only 3 of the other 14. The likely reason is that these energies lack the entropy of the gas that is used up, and so favour a metal that takes more ligands. With two or more ligands on the atom, one search alone can miss a far lower form. "], "members": [{"member": "CF₃COO", "note": "[Y's share of the crystal] + 3 CF₃COOH → Y(CF₃COO)₃ + 1.5 H₂O.", "r²SCAN+rVV10": 0.43, "HSE06-D3(BJ)": 0.6, "rev-vdW-DF2": 0.39, "RPBE": -0.2, "ωB97M-V": 0.49}, {"member": "CH₃COO", "note": "[Y's share of the crystal] + 3 CH₃COOH → Y(CH₃COO)₃ + 1.5 H₂O.", "r²SCAN+rVV10": 0.38, "HSE06-D3(BJ)": 0.54, "rev-vdW-DF2": 0.34, "RPBE": -0.22, "ωB97M-V": 0.42}, {"member": "HCOO", "note": "[Y's share of the crystal] + 3 HCOOH → Y(HCOO)₃ + 1.5 H₂O.", "r²SCAN+rVV10": 0.51, "HSE06-D3(BJ)": 0.69, "rev-vdW-DF2": 0.48, "RPBE": -0.11, "ωB97M-V": 0.55}, {"member": "Me₂amd", "note": "[Y's share of the crystal] + 3 H(Me₂amd) → Y(Me₂amd)₃ + 1.5 H₂O.", "r²SCAN+rVV10": 2.19, "HSE06-D3(BJ)": 2.19, "rev-vdW-DF2": 2.04, "RPBE": 1.67, "ωB97M-V": 2.2}, {"member": "OCH₃", "note": "[Y's share of the crystal] + 3 CH₃OH → Y(OCH₃)₃ + 1.5 H₂O.", "r²SCAN+rVV10": 2.91, "HSE06-D3(BJ)": 2.97, "rev-vdW-DF2": 2.6, "RPBE": 1.82, "ωB97M-V": 2.96}, {"member": "SCH₃", "note": "[Y's share of the crystal] + 3 CH₃SH → Y(SCH₃)₃ + 1.5 H₂O.", "r²SCAN+rVV10": 3.83, "HSE06-D3(BJ)": 3.77, "rev-vdW-DF2": 3.69, "RPBE": 2.89, "ωB97M-V": 4.05}, {"member": "acac", "note": "[Y's share of the crystal] + 3 Hacac → Y(acac)₃ + 1.5 H₂O.", "r²SCAN+rVV10": -0.24, "HSE06-D3(BJ)": -0.13, "rev-vdW-DF2": -0.22, "RPBE": -0.67, "ωB97M-V": -0.39}, {"member": "acnac", "note": "[Y's share of the crystal] + 3 Hacnac → Y(acnac)₃ + 1.5 H₂O.", "r²SCAN+rVV10": 0.79, "HSE06-D3(BJ)": 0.89, "rev-vdW-DF2": 0.78, "RPBE": 0.4, "ωB97M-V": 0.72}, {"member": "dmae", "note": "[Y's share of the crystal] + 3 Hdmae → Y(dmae)₃ + 1.5 H₂O.", "r²SCAN+rVV10": 1.05, "HSE06-D3(BJ)": 1.28, "rev-vdW-DF2": 0.95, "RPBE": 1.17, "ωB97M-V": 1.1}, {"member": "hfac", "note": "[Y's share of the crystal] + 3 Hhfac → Y(hfac)₃ + 1.5 H₂O.", "r²SCAN+rVV10": -0.7, "HSE06-D3(BJ)": -0.56, "rev-vdW-DF2": -0.65, "RPBE": -1.07, "ωB97M-V": -0.77}, {"member": "tfac", "note": "[Y's share of the crystal] + 3 Htfac → Y(tfac)₃ + 1.5 H₂O.", "r²SCAN+rVV10": -0.42, "HSE06-D3(BJ)": -0.32, "rev-vdW-DF2": -0.38, "RPBE": -0.81, "ωB97M-V": -0.59}], "agreement": {"margin": 0.03, "all methods but RPBE": {"on_each_member's_sign": {"agree": 11, "disagree": 0}, "on_each_pair's_order": {"agree": 55, "disagree": 0}}, "all methods": {"on_each_member's_sign": {"agree": 8, "disagree": 3}, "on_each_pair's_order": {"agree": 54, "disagree": 0, "too_close_to_tell": 1}}, "HSE06-D3(BJ) against r²SCAN+rVV10": {"on_each_member's_sign": {"agree": 11, "disagree": 0}, "on_each_pair's_order": {"agree": 55, "disagree": 0}, "mean_difference": 0.108, "mean_absolute_difference_as_percent_of_the_mean_size": 9.7, "mean_absolute_difference_in_changes_between_members_as_percent_of_their_mean_size": 5.9}, "rev-vdW-DF2 against r²SCAN+rVV10": {"on_each_member's_sign": {"agree": 11, "disagree": 0}, "on_each_pair's_order": {"agree": 55, "disagree": 0}, "mean_difference": -0.0645, "mean_absolute_difference_as_percent_of_the_mean_size": 6.9, "mean_absolute_difference_in_changes_between_members_as_percent_of_their_mean_size": 7.2}, "ωB97M-V against r²SCAN+rVV10": {"on_each_member's_sign": {"agree": 11, "disagree": 0}, "on_each_pair's_order": {"agree": 55, "disagree": 0}, "mean_difference": 0.000909, "mean_absolute_difference_as_percent_of_the_mean_size": 6.9, "mean_absolute_difference_in_changes_between_members_as_percent_of_their_mean_size": 7.6}, "RPBE against r²SCAN+rVV10": {"on_each_member's_sign": {"agree": 8, "disagree": 3}, "on_each_pair's_order": {"agree": 54, "disagree": 0, "too_close_to_tell": 1}, "mean_difference": -0.533, "mean_absolute_difference_as_percent_of_the_mean_size": 45.4, "mean_absolute_difference_in_changes_between_members_as_percent_of_their_mean_size": 21.5}}}]}